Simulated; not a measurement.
{"formula": "In2AlN3", "space_group": "Cmc2_1", "property": "point defect", "of": {"defect": "O on N's site", "site": ["N", "8b", 0.1512, 0.1817, 0.601]}, "method": {"name": "HSE06 supercell at one k-point, with the atoms held where r²SCAN left them after a search in PBEsol, and corrected for its size", "program": "VASP 6.6.1, with our DFT code for the band gap and the permittivities, and pydefect 0.10.1 for the correction", "known_error": "Twenty donors' levels were 0.13 eV from measured ones on average, but the eight deeper than 0.1 eV were 0.3 off and the worst 1.2."}, "notes": ["Charges from +1 to −1 were calculated, in a supercell of 72 atoms whose images lie 10.2 Å apart. There, at one mean-value k-point, away from Γ, VASP relaxed twelve defect structures with PBEsol, and then, with r²SCAN, the best at each charge that the defect held. A relaxation stops, often at its first step in the second functional, once it is predicted to gain under 4 meV more in the first or 8 meV in the second, and that gain is counted. One that runs out of steps may have up to 50 meV left. The size correction (after Kumagai and Oba) uses a static permittivity of 10.5 to 12.1 by axis. Of two sites it is on the one that is lowest at a charge of +1, by 0.01 eV in PBEsol. Its other charges were started only there, and on another site its levels may differ.", "Only the nearest neighbours are listed, so longer bonds may be left out.", "A shallow level's depth isn't the hybrid's own, since the model takes its mass and permittivity from the study in r²SCAN.", "The remaining notes are on the crystal's structure and ground state.", "The gap in r²SCAN is typically 20 to 30% too narrow, by our tests."], "caution": "Some of these results are doubtful; see the notes after them.", "values": {"host_band_gap_eV": 2.06, "stable_charges": [1, 0], "transition_levels": [{"charges": "+1/0", "above_valence_band_eV": 2.04, "below_conduction_band_eV": 0.02, "kind": "shallow donor"}]}, "structure": {"cell": {"a": 10.206, "b": 5.874, "c": 5.442}, "sites": [["In", "8b", 0.1619, 0.1736, 0], ["Al", "4a", 0, 0.341, 0.4976], ["N", "4a", 0, 0.3681, 0.1487], ["N", "8b", 0.1512, 0.1817, 0.601]], "relaxed_in": "r²SCAN", "starting_structure": "a calculated one from the Alexandria database"}, "ground_state": {"method": "r²SCAN", "program": "our DFT code", "energy_above_hull_meV_per_atom": 12, "magnetic_order": "none"}, "notes_on_the_results": {"notes": ["VASP then ran HSE06 on two of the defect's structures and on the perfect cell, with the atoms held. Those are the states that were stable in r²SCAN or might become so, and the hybrid hasn't tested any other charge. The valence-band top is the perfect cell's highest level, moved by r²SCAN's step from its k-point to the true top, and the gap of 2.1 eV is HSE06's by our DFT code.", "As the Fermi level rises through the gap, the defect's charge goes from +1 to 0. (+1/0) is shallow: no deeper state of its electron was found, and a hydrogen-like model with a calculated band mass of 0.17 free-electron masses binds it by roughly 0.019 eV. No negative state was found to be stable in the gap.", "Counting from the valence-band top, the study from r²SCAN's energies, in the same gap, has (+1/0) shallow, about 0.019 eV from the conduction-band bottom by a hydrogen-like model.", "At a charge of +1, it has 1 Al at 1.89 Å and 3 In at 2.26 Å, where N had 1 Al at 1.89 Å and 3 In at 2.17 Å.", "In HSE06 some of the charge is in a band at a charge of 0, so that state is left out.", "At a charge of −1 the extra electrons spread widely from each of the search's usual starting structures that settled in PBEsol, whose conduction band lies too low. So four distorted starting structures were relaxed again at a k-point where that band lies 0.84 eV higher. The lowest structure that kept those electrons localised was relaxed in r²SCAN at the usual k-point, but gave no such state there. A DX centre isn't ruled out.", "These further numbers aren't settled. A state at a charge of 0 isn't counted, since some of the charge is in a band. If it is counted, then by HSE06's own states, at +1 and 0, (+1/0) lies 0.62 eV inside the conduction band. The energy of so spread an electron depends on the cell. At its one k-point, the perfect crystal's lowest empty level lies 1.03 eV above the conduction-band bottom, and the electron gains up to 0.13 eV by exchange with itself."]}, "run_times": {"this_property": ["Our DFT code, r²SCAN single point (12 atoms, 72 k-points): 8 s on 4 vCPUs (Intel Xeon Platinum 8259CL).", "Our DFT code, HSE06 single point with band energies (12 atoms, 90 k-points, bands at 1 k-point): 50 s on 16 vCPUs (AMD EPYC).", "Our DFT code, r²SCAN single point with band energies (12 atoms, 150 k-points, bands at 4 k-points): 12 s on 4 vCPUs (AMD EPYC).", "Our DFT code, r²SCAN DFPT Γ-point phonons, permittivity and Born charges with their ground state (12 atoms, 144 k-points, 576-point k-mesh for the density and further k-points of its own for the field's response): 8.1 min on 4 vCPUs (Intel Xeon 6975P-C).", "pydefect, finite-size charge corrections, 13 runs: 2 s each on 4 vCPUs, summing to 26 s.", "Its runs, timed or not, include those on the perfect crystal, and the semilocal search for the defect's structures."]}}